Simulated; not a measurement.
{"property": "migration barrier of a dopant or an impurity", "host": "Y3Al5O12", "host_structure": "garnet", "guest": "Cu", "defect": "interstitial Cu", "charge": 2, "unpaired_electrons": 1, "choice_of_charge": "A rough first look in r²SCAN tried the charges +2, +1 and 0. This one was taken as the lowest of those over part of the gap. It needn't be the stable one at a given Fermi level.", "definition": "The highest point of the lowest path that was found on which the guest can travel without end in at least one direction, counted from the defect's lowest form (a form is a relaxed local minimum), at a fixed charge and spin. As for diffusion in equilibrium, the path needn't pass through that form, though a guest that starts there has to get out of it first. The guest may take a host atom's site while that atom stays beside it (within 3.3 Å for the lowest form, unless the path has a lower one, and about 4.7 Å on the way, or 0.3 Å more in the larger cell). It leaves out the energy to form the defect, and any trapping at others.", "method": "Plane-wave PAW DFT in our DFT code, on the host's r²SCAN lattice, with the supercell fixed and all atoms free. Forms were relaxed from many starts and joined by climbing-image elastic bands, in r²SCAN at 420 eV, in 80 sites with one mean-value k-point. The search then went on from its low forms and hops in 320 sites with the Γ point. In all it took 122 relaxations and 76 bands in r²SCAN. r²SCAN's barrier is from single points on the deciding structures, at 520 eV with one mean-value k-point. HSE06's adds to each of those the change from r²SCAN to HSE06 in the 80-site cell, where both relaxed the forms and the bands. HSE06 had no search of its own. The number of unpaired electrons was held, and a path on which it changes could be lower. A charged cell has a uniform background, and no correction, which would nearly cancel in a barrier. There is no zero-point, thermal, spin–orbit or added dispersion term.", "known_errors": "Against measured barriers of interstitials, r²SCAN missed 13 in covalent semiconductors, mostly silicon, by 0.11 eV on average (at worst 0.75 too low); 5 of H, Li and He in TiO₂, SnO₂ and In₂O₃ by 0.42 eV on average (at worst 1.15 too low); and 10 loosely measured ones, most in nitrides, by 0.43 eV on average (at worst 1.15 too low). HSE06 did about as well. None was of a halogen or in HfO₂, ZrO₂ or Al₂O₃, and a measured barrier can include trapping or be along a harder direction. The search can miss a lower form or path. A second one, with other random starts and twice the effort, moved 3 of 97 barriers by over 0.1 eV. VASP, on the same structures, came within 0.02 eV of 18 r²SCAN barriers of closed-shell defects in hosts with a gap, on average, and 0.11 at worst.", "migration_barrier_eV": {"r2SCAN": 0.46, "HSE06": 0.56}, "r2SCAN_barrier_is_for_travel": "along [1 -1 -1]", "directions": {"about": "These are r²SCAN's as relaxed, and those by extent count from form A. Directions and planes are in the conventional cell, and stand for their equivalents, which together may span more dimensions than one path does. All but the lowest had a lighter search, and so are upper bounds.", "r2SCAN_barriers_by_extent_of_travel_eV": {"along [1 -1 -1]": 0.46, "in all three dimensions": 0.66}}, "path": {"about": "Structures and energies here are r²SCAN's as relaxed, before the final single points, and energies count from form A. A letter stands for all of a form's copies by symmetry, and a hop may be taken either way. Up to five of the lowest forms are listed, with those on the path. Other atoms than those named may lie well off their sites.", "forms": {"A": {"r2SCAN_energy_eV": 0.0, "is": "Cu between the sites, with a displaced Al atom 2.5 Å from it. Nearest to the guest are 4 O at 1.79 to 2.06 Å."}, "B": {"r2SCAN_energy_eV": 0.06, "is": "Cu between the sites. Nearest to the guest are 2 O at 1.78 Å and 2 O at 2.06 Å."}, "C": {"r2SCAN_energy_eV": 0.2, "is": "Cu between the sites. Nearest to the guest are 5 O at 1.84 to 2.16 Å."}, "D": {"r2SCAN_energy_eV": 0.26, "is": "Cu between the sites, with a displaced Al atom 2.4 Å from it. Nearest to the guest are 2 O at 1.76 to 1.81 Å and 1 O at 2.18 Å."}, "E": {"r2SCAN_energy_eV": 0.36, "is": "Cu between the sites. Nearest to the guest are 4 O at 1.93 to 1.99 Å, 2 Al at 2.23 Å and 2 O at 2.31 to 2.32 Å."}}, "hops": [{"hop": 1, "between": ["C", "B"], "largest_moves": "Cu by 1.3 Å", "r2SCAN_energies_along_it_eV": [0.2, 0.27, 0.45, 0.22, 0.06]}, {"hop": 2, "between": ["E", "C"], "largest_moves": "Cu by 1.3 Å", "r2SCAN_energies_along_it_eV": [0.36, 0.46, 0.38, 0.24, 0.2], "is_the_highest": true}], "a_sequence_of_hops_that_repeats": [1, 2, 2, 1], "at_the_highest_saddle": "Nearest to the guest are 4 O at 1.88 to 2.00 Å, 2 Al at 2.26 to 2.28 Å and 1 O at 2.35 Å.", "r2SCAN_top_of_the_lowest_path_found_that_passes_through_A_as_relaxed_eV": 0.49}, "r2SCAN_as_relaxed_by_sites_in_the_supercell_eV": {"80": 0.46, "320": 0.46, "80, for the larger cell's form and saddle": 0.38}, "structures": {"about": "The cells are the host's r²SCAN ones. The atoms are those within 4.5 Å of the guest, in Å from it, as r²SCAN relaxed them. The saddle needn't lie beside the lowest form.", "space_group": "Ia-3d (230)", "conventional_cell_ang": [[12.009, 0.0, 0.0], [0.0, 12.009, 0.0], [0.0, 0.0, 12.009]], "supercell_ang": [[12.009, 12.009, 0.0], [12.009, -12.009, 0.0], [-12.009, 0.0, -12.009]], "lowest_form": ["Cu 0.00 0.00 0.00", "O 0.04 1.68 -0.62", "O -0.26 -0.89 1.65", "O -1.71 -0.57 -0.90", "O 1.88 -0.76 0.35", "Al 1.43 -0.12 2.02", "Al -0.73 -1.22 -2.27", "Al -2.37 -1.23 0.85", "O 0.37 0.04 -2.84", "O 0.41 -2.39 -1.59", "O 1.43 1.59 2.04", "Y 0.75 -2.79 0.77", "O -2.79 0.59 1.15", "Al 0.73 1.90 -2.30", "Y -2.30 1.96 -0.74", "O 2.51 1.21 -1.85", "O -1.65 -2.94 0.45", "Y 2.25 -1.16 -2.28", "Y 0.76 3.30 0.75", "O -1.66 3.06 1.17", "Al -2.23 1.83 2.30", "O -1.02 1.25 3.45", "O -1.08 2.51 -2.67", "Al 3.78 -1.20 0.76", "O -2.64 -1.78 2.61", "O 3.16 -0.64 2.58", "Y -0.81 -1.27 3.89", "O 1.13 3.66 -1.66", "Al 3.72 1.81 -0.70", "O 1.14 -0.03 4.04", "O 1.15 -2.49 3.23", "O -1.91 -1.78 -3.41", "O -4.05 -1.54 0.18", "Al 0.74 1.93 3.82", "O 4.31 0.62 0.48", "O 3.16 3.07 0.40", "O -3.46 1.20 -2.57", "O 3.14 -2.98 1.14"], "highest_saddle": ["Cu 0.00 0.00 0.00", "O 0.35 -1.72 0.67", "O -1.35 0.36 1.33", "O 0.11 1.87 -0.69", "O 0.17 -0.36 -1.96", "Al 1.38 0.92 -1.54", "Al -0.19 -0.74 2.15", "O 2.33 0.25 -0.18", "Y -1.84 0.96 -1.62", "O 1.02 0.48 2.41", "O -1.97 -1.55 -0.99", "Al -0.28 -2.28 -1.46", "Y -0.24 2.36 1.79", "Al 2.79 0.84 1.71", "O 1.53 -2.73 -1.66", "Y 2.82 -2.22 0.18", "O 2.15 2.59 1.32", "Al -3.24 0.79 1.70", "O -0.92 -1.97 3.05", "O -3.52 1.37 -0.15", "Al -3.19 -2.17 0.17", "O 2.51 1.50 -2.64", "O 3.35 -0.97 2.02", "O -0.59 -3.96 -0.73", "Y -0.25 -3.73 1.71", "Al -0.24 3.88 -1.34", "O -3.80 -0.98 1.32", "O -0.84 -2.55 -3.18", "O -2.01 3.23 -1.72", "O -2.62 2.58 2.04", "O -1.46 1.18 -3.81", "O -0.81 4.15 0.46", "O -2.60 -3.40 1.30", "O -3.66 0.21 -2.60"]}, "warnings_in_any_run_including_those_set_aside": {"cutoff_below_recommended": "The cutoff of 420 eV is below the recommended 500 eV.", "lost_moment": "An atom or the cell lost its initial magnetic moment.", "changed_spin": "The magnetic moment of an atom or the cell changed by 0.2 Bohr magnetons between two SCF runs.", "changed_orbitals": "An atom's p, d or f electrons moved to other orbitals or atoms between two SCF runs.", "neb_electronic_states": "The barrier may be based on energies from two different electronic states.", "neb_end_point": "The last end point is at least 0.008 eV higher than another geometry on the same side of the energy maximum, so the barrier from this end point is underestimated."}, "run_times": ["a first look at one charge, with several r²SCAN relaxations side by side, in our DFT code (81 atoms): 201 s on 16 vCPUs (AMD EPYC).", "a stretch of the search, which is many r²SCAN relaxations and elastic bands, in our DFT code, 4 runs (81 to 321 atoms): 2,673 to 6,518 s each on 16 vCPUs (AMD EPYC).", "r²SCAN single point, in our DFT code, 2 runs (81 atoms): 11 to 17 s each on 16 vCPUs (AMD EPYC).", "r²SCAN single point, at the higher cutoff and on the finer mesh, in our DFT code, 5 runs (321 atoms): 210 to 238 s each on 16 vCPUs (AMD EPYC).", "relaxations in r²SCAN and then in HSE06, in our DFT code, 3 runs (81 atoms): 137 to 225 s each on 16 vCPUs (AMD EPYC).", "elastic bands in r²SCAN and then in HSE06, with their ends' relaxations, in our DFT code, 2 runs (81 atoms): 580 to 583 s each on 16 vCPUs (AMD EPYC).", "HSE06 single point, in our DFT code (81 atoms): 85 s on 16 vCPUs (AMD EPYC)."]}